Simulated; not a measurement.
{"formula": "Pt3Bi2Se2", "space_group": "I2_13", "property": "phonon-limited electrical resistivity", "method": {"name": "An attempt at harmonic phonons and their coupling to the electrons by linear response in PBEsol, with spin–orbit coupling", "program": "dft", "known_error": "In our tests on 16 heavy metals it gave 0.6 to 1.3 times the measured resistivities, and typically 0.85 times."}, "notes": ["The second relaxation has no spin–orbit coupling.", "It's in PBEsol since we don't run r²SCAN's linear response with spin–orbit coupling."], "caution": "The crystal's structure or ground state is in some doubt; see the notes after the results.", "values": {"resistivity_300K_microohm_cm": null}, "structure": {"cell": {"a": 8.608}, "sites": [["Pt", "12b", 0.2969, 0, 0.25], ["Bi", "8a", 0.0173, 0.0173, 0.0173], ["Se", "8a", 0.2821, 0.2821, 0.2821]], "relaxed_in": "r²SCAN", "starting_structure": "a calculated one from the Materials Project"}, "ground_state": {"method": "r²SCAN", "program": "dft", "energy_above_hull_meV_per_atom": 22, "magnetic_order": "none"}, "notes_on_the_results": {"notes": ["No value is given. In PBEsol it has an imaginary harmonic phonon, of 2.5i meV at q = (1, 0, 0) in the reciprocal axes of the cell that is given. The crystal may distort, or be held by its atoms' own motion, or the functional may be wrong. A mode this small can also come from too few k-points. In that phonon, Se has 60% of the atoms' mean square displacement and Pt 38%. Of the mean square motion between Se and its nearest neighbours (Pt), nearly all is across the bonds. For the linear response, the crystal was first relaxed again in PBEsol, where its volume is 3.1% smaller.", "The remaining notes are on the crystal's structure and ground state.", "Learned potentials relaxed some other structures of this formula and put them higher, and DFT didn't calculate them, so one may still be lower."]}, "run_times": {"this_property": ["PBEsol single point, 2 runs (14 atoms): 8 s (3×3×3 k-mesh) and 19 s (256 k-points) on 4 vCPUs (AMD EPYC).", "PBEsol relaxation (14 atoms, 5×5×5 k-mesh, 6 steps): 24 s on 4 vCPUs (AMD EPYC).", "PBEsol+SOC DFPT electron–phonon coupling with its ground state, Boltzmann resistivity and Eliashberg equations, stopped early after an imaginary phonon (14 atoms, 4×4×4 k-mesh, 2×2×2 q-mesh): 22 min on 60 vCPUs (Intel Xeon).", "Together these used 22 vCPU-hours."]}}